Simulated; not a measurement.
{"formula": "In4(P2S6)3", "space_group": "P2_1/c", "property": "the gap in a hybrid whose exact exchange follows the crystal's screening at every distance", "method": {"name": "a range-separated dielectric-dependent hybrid, starting from the crystal as relaxed in r²SCAN+rVV10", "program": "dft", "run_in": "DD-RSH-CAM with spin–orbit coupling", "in_general": "DD-RSH-CAM (Chen et al., 2018, Phys. Rev. Materials 2, 073803) has full exact exchange at short range, and at long range a share 1/ε∞, by r²SCAN. Elements beyond Ni bring spin–orbit coupling, except beside some lanthanides. Zero-point motion is omitted. On 37 semiconductors without O or Cu, at measured cells, its mean error was 0.16 eV, and plain HSE06's 0.22. Many oxides' gaps are 0.5 to 1 eV too wide. The DFT code gives the permittivity, the screening and the levels. Our own scripts fit the range, and find the band edges, taking levels between the k-mesh's points from a like hybrid of shorter range."}, "structure": {"cell": {"a": 6.854, "b": 10.537, "c": 18.248, "beta": 107.34}, "sites": [["In", "4e", 0.0004, 0.1497, 0.3242], ["In", "4e", 0.002, 0.179, 0.0107], ["P", "4e", 0.1691, 0.0085, 0.8533], ["P", "4e", 0.1711, 0.5129, 0.6861], ["P", "4e", 0.1704, 0.0035, 0.516], ["S", "4e", 0.2463, 0.5057, 0.584], ["S", "4e", 0.2469, 0.5107, 0.9184], ["S", "4e", 0.2465, 0.1739, 0.9158], ["S", "4e", 0.2538, 0.0183, 0.7571], ["S", "4e", 0.2517, 0.6579, 0.0818], ["S", "4e", 0.2587, 0.6523, 0.4136], ["S", "4e", 0.2581, 0.6734, 0.7459], ["S", "4e", 0.2601, 0.1487, 0.2448], ["S", "4e", 0.2606, 0.1554, 0.5851]], "relaxed_in": "r²SCAN+rVV10", "starting_structure": "a measured one from the Crystallography Open Database"}, "values": {"band_gap_by_DD-RSH-CAM_in_eV": 3.04, "excess_of_the_least_direct_gap_over_the_band_gap_by_DD-RSH-CAM_in_eV": 0.08, "electronic_permittivity_by_r²SCAN": 5.83, "inverse_range_of_the_screening_in_Å⁻¹": 1.25}, "notes_on_the_results": {"notes": ["The DFT code calculated the crystal as relaxed in r²SCAN+rVV10, with no atom moved, and made its orbitals self-consistent in the dielectric-dependent hybrid DD-RSH-CAM. Here its share of exact exchange falls from 100% at short range to 17.2% at long range, and the rest is PBE's. The share is half way down when two electrons are 0.38 Å apart.", "The share at long range is the inverse of the electronic permittivity, which by perturbation theory in r²SCAN is 5.83, the mean of the principal values 4.39, 6.53 and 6.56.", "The inverse range, μ = 1.25 Å⁻¹, is fitted to the screening, as calculated at 2870 wavevectors in the random-phase approximation on r²SCAN's bands.", "Band gap in DD-RSH-CAM, with spin–orbit coupling: 3.04 eV, indirect, from the zone-boundary point k = (0.5, 0, 0) to Γ. The least direct gap is 3.11 eV, at Γ. Without the coupling the band gap is the same. Here k is in the reciprocal axes of the conventional cell."]}, "run_times": {"this_calculation": ["r²SCAN DFPT permittivity and Born charges with their ground state (56 atoms, 16 k-points, further k-points of its own for the field's response): 4.5 min on 16 vCPUs (AMD EPYC).", "RPA@r²SCAN dielectric matrix at one q-point with its ground state (56 atoms, 2 k-points, 5,247 empty bands, 100 eV screening cutoff): 44 min on 16 vCPUs (Intel Xeon).", "DD-RSH-CAM single point (56 atoms, 4 k-points): 5.4 min on 32 vCPUs (Intel Xeon).", "DD-RSH-CAM's screened stand-in single point with band energies (56 atoms, 4 k-points, bands at 7 k-points): 13 min on 32 vCPUs (Intel Xeon).", "r²SCAN+SOC single point with band energies (56 atoms, 6 k-points, with a search for the band edges over many further k-points): 67 s on 16 vCPUs (AMD EPYC).", "DD-RSH-CAM+SOC single point (56 atoms, 4 k-points): 1.7 h on 32 vCPUs (Intel Xeon).", "DD-RSH-CAM's screened stand-in+SOC single point with band energies (56 atoms, 4 k-points, bands at 2 k-points): 68 min on 32 vCPUs (AMD EPYC).", "Together these used 113 vCPU-hours."]}}